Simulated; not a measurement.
{"material": "LaZn₅ on GaN(10-10)", "family": "contacts to nitride semiconductors", "design": {"semiconductor": "GaN", "face": "(10-10)", "contact": "LaZn5"}, "name": "LaZn₅ on GaN(10-10)", "semiconductor": "GaN", "semiconductor_face": "(10-10)", "contact": "LaZn5", "contact_structure": "relaxed from COD 2233312", "contact_space_group": "P6/mmm", "spin": "none, so any magnetic order is left out", "terminating_element": null, "segregated_element": null, "method": "Periodic cells of alternating semiconductor and contact, each with two interfaces and its own orientation of the contact, which takes the strain. The learned potential PET-MAD chose each cell's endings and arrangement. Our DFT code then relaxed all but the semiconductor's middle in r²SCAN (PAW, 480 eV). A barrier joins r²SCAN's Fermi level to the bulk's HSE06 band edges through the electrostatic potential in that middle, with spin–orbit coupling in the valence edge. It and the interface energy are means of the cell's two interfaces. The interface energy is against the bulk semiconductor and the strained contact, whose strain energy is the learned potential's, at the chemical potentials given, which are in the middle of any range that is left free, and against the pure element for any added atoms. That with no reservoir has each cell at the potentials that favour it least, of those that the two crystals allow. A relaxation has settled once its forces are under 0.12 eV/Å and the next step promises under 0.03 eV, or once they are under 0.35 eV/Å and two steps have gained under 0.03 eV.", "check_against_measurements": {"summary": "This method failed its comparison with measurements on such contacts. Against published electron barriers of 13 contacts on GaN and AlN, it was 1.16 eV off (root mean square), though studies of n-type and p-type layers differ by more than that among themselves. Within one study, the difference between two contacts was 1.00 eV off, which is worse than the 0.42 eV of predicting none. AlGaN₂, BN, most compounds and interface energies are unchecked. That comparison came before the search was made to favour stoichiometric faces, and a rerun of most of its cases was still worse than predicting none. The calculated gaps of GaN and AlN are 3.15 and 5.61 eV, against a measured 3.43 (Liu et al., MRS Proceedings) and 6.02 (Physical Review B 82, 075208, 2010). So these values are this method's, and aren't known to be a real contact's.", "properties": {}}, "notes": ["every interface is clean and at 0 K; the search lets the outer 3 to 4 Å of each crystal mix, which for a reactive metal can take up most or all of the contact, as that may be only 11 Å thick", "the search is short and can miss the lowest arrangement, and the barriers have no image lowering or band bending", "the k-mesh is shifted to leave out the zone's centre, so states at a band's very edge aren't sampled; a negative barrier means that the Fermi level lies in the band, and its size is rough", "VASP supplied the band edges' small steps from the k-mesh to the true extrema, and the spin–orbit shift", "in choosing the cells, any more or less N than a stoichiometric face has was priced at whichever end of the semiconductor's range of chemical potentials favours it least"], "electron_barrier_eV": 0.87, "hole_barrier_eV": 2.28, "hse06_band_gap_eV": 3.15, "interface_energy_J_per_m2": 0.71, "interface_energy_with_no_reservoir_J_per_m2": 1.32, "values_are": "means over the cells", "cells_without_a_result": 0, "barrier_standard_error_eV": 0.19, "barrier_standard_error_is": "from the 0.27 eV by which such a contact's cells usually scatter", "chemical_potentials_against_the_elements_eV": {"Ga": -0.65, "N": -0.65, "La": -1.05, "Zn": -0.21}, "cells": [{"contact_face": "(10-10)", "contact_strains_percent": [1.1, -4.2], "area_angstrom2": 66.2, "formula": "Ga63La13N64Zn48", "electron_barrier_eV": 1.06, "hole_barrier_eV": 2.09, "interface_energy_J_per_m2": 0.58, "k_mesh": [6, 2, 1], "largest_force_eV_per_angstrom": 0.092, "relaxation_settled": true, "thickest_mixed_layer_angstrom": 0.0, "contact_atoms": 61, "contact_atoms_over_3.6_angstrom_from_the_semiconductors": 48, "structure_from_the_learned_potential": {"lattice_angstrom": [[0.0, 5.194, 0.0], [-12.754, 0.0, 0.0], [-1.568, -0.016, 39.295]], "species": ["Zn", "Zn", "Zn", "Zn", "Zn", "Zn", "Zn", "Zn", "Zn", "Zn", "Zn", "Zn", "Zn", "Zn", "Zn", "La", "La", "La", "La", "Ga", "N", "N", "Ga", "Ga", "N", "N", "N", "N", "Ga", "Ga", "Ga", "Ga", "N", "N", "Ga", "Ga", "N", "N", "N", "N", "Ga", "Ga", "N", "N", "Ga", "N", "N", "Ga", "Ga", "Ga", "Ga", "N", "Ga", "N", "Ga", "N", "Ga", "N", "Ga", "N", "Ga", "N", "Ga", "N", "Ga", "N", "Ga", "N", "Ga", "N", "Ga", "N", "Ga", "N", "Ga", "N", "Ga", "N", "Ga", "N", "Ga", "N", "Ga", "N", "Ga", "N", "Ga", "N", "Ga", "N", "Ga", "N", "Ga", "N", "Ga", "N", "Ga", "N", "Ga", "N", "Ga", "N", "Ga", "N", "Ga", "N", "Ga", "N", "Ga", "N", "Ga", "N", "Ga", "N", "Ga", "Ga", "Ga", "Ga", "N", "N", "N", "N", "N", "Ga", "N", "N", "N", "Ga", "Ga", "Ga", "Ga", "Ga", "N", "Ga", "Ga", "N", "N", "N", "N", "N", "Ga", "Ga", "N", "N", "Ga", "Ga", "La", "La", "La", "Zn", "Zn", "Zn", "Zn", "Zn", "Zn", "Zn", "Zn", "Zn", "Zn", "Zn", "Zn", "Zn", "Zn", "Zn", "La", "La", "La", "Zn", "Zn", "Zn", "Zn", "Zn", "Zn", "Zn", "Zn", "Zn", "Zn", "Zn", "Zn", "Zn", "Zn", "Zn", "La", "La", "La", "Zn", "Zn", "Zn"], "cartesian_positions_angstrom": [[-4.745, 2.866, -15.752], [-9.007, 2.854, -15.638], [-0.483, 2.855, -15.619], [-11.124, 1.552, -15.056], [-11.123, 4.155, -15.022], [-2.605, 1.56, -14.997], [-6.884, 1.561, -14.993], [-2.596, 4.156, -14.968], [-6.896, 4.151, -14.955], [-9.039, 0.256, -14.273], [-0.455, 0.252, -14.261], [-4.745, 0.233, -14.188], [-11.119, 0.343, -12.796], [-2.442, 0.346, -12.719], [-7.062, 0.348, -12.723], [-4.726, 2.819, -12.663], [-9.104, 2.889, -12.207], [-0.336, 2.885, -12.162], [-4.788, 0.144, -10.43], [-11.157, 5.171, -10.274], [-4.781, 2.862, -10.276], [-11.168, 3.178, -10.276], [-8.008, 5.199, -10.159], [-1.556, 5.192, -10.164], [-1.517, 3.228, -10.142], [-8.045, 3.234, -10.137], [-9.62, 0.631, -9.267], [-12.701, 0.627, -9.267], [-3.105, 2.591, -9.217], [-6.457, 2.594, -9.213], [-9.633, 2.585, -9.172], [-12.694, 2.58, -9.156], [-2.99, 0.667, -9.092], [-6.575, 0.672, -9.088], [-9.573, 5.192, -7.378], [-12.746, 5.192, -7.376], [-3.185, 3.239, -7.378], [-6.38, 3.242, -7.376], [-9.582, 3.232, -7.364], [-12.74, 3.232, -7.356], [-3.154, 5.187, -7.306], [-6.412, 5.189, -7.304], [-11.16, 0.639, -6.455], [-4.783, 0.634, -6.445], [-4.782, 2.595, -6.455], [-1.561, 0.636, -6.414], [-8.006, 0.637, -6.414], [-7.974, 2.591, -6.44], [-1.594, 2.59, -6.437], [-11.158, 2.592, -6.416], [-4.782, -0.0, -4.591], [-4.783, 3.236, -4.614], [-1.586, -0.002, -4.58], [-1.594, 3.237, -4.605], [-11.159, 0.004, -4.597], [-11.16, 3.241, -4.597], [-7.978, -0.002, -4.58], [-7.972, 3.237, -4.606], [-6.377, 2.599, -3.682], [-6.377, 0.642, -3.682], [-3.188, 2.599, -3.682], [-3.188, 0.642, -3.682], [0.0, 2.599, -3.682], [0.0, 0.642, -3.682], [-9.565, 2.599, -3.682], [-9.565, 0.642, -3.682], [-3.188, 0.002, -1.841], [-3.188, 3.239, -1.841], [0.0, 0.002, -1.841], [0.0, 3.239, -1.841], [-9.565, 0.002, -1.841], [-9.565, 3.239, -1.841], [-6.377, 0.002, -1.841], [-6.377, 3.239, -1.841], [-4.783, 2.599, -0.92], [-4.783, 0.642, -0.92], [-1.594, 2.599, -0.92], [-1.594, 0.642, -0.92], [-11.16, 2.599, -0.92], [-11.16, 0.642, -0.92], [-7.971, 2.599, -0.92], [-7.971, 0.642, -0.92], [-1.594, 0.002, 0.92], [-1.594, 3.239, 0.92], [-11.16, 0.002, 0.92], [-11.16, 3.239, 0.92], [-7.971, 0.002, 0.92], [-7.971, 3.239, 0.92], [-4.783, 0.002, 0.92], [-4.783, 3.239, 0.92], [-3.188, 2.599, 1.841], [-3.188, 0.642, 1.841], [0.0, 2.599, 1.841], [0.0, 0.642, 1.841], [-9.565, 2.599, 1.841], [-9.565, 0.642, 1.841], [-6.377, 2.599, 1.841], [-6.377, 0.642, 1.841], [0.0, 0.002, 3.682], [0.0, 3.239, 3.682], [-9.565, 0.002, 3.682], [-9.565, 3.239, 3.682], [-6.377, 0.002, 3.682], [-6.377, 3.239, 3.682], [-3.188, 0.002, 3.682], [-3.188, 3.239, 3.682], [-1.596, 2.598, 4.588], [-1.596, 0.644, 4.601], [-11.156, 2.598, 4.588], [-11.158, 0.644, 4.601], [-7.97, 2.601, 4.596], [-7.971, 0.645, 4.595], [-4.782, 2.601, 4.597], [-4.784, 0.645, 4.598], [-7.973, 5.192, 6.414], [-4.778, 5.192, 6.418], [-11.158, 5.197, 6.432], [-1.595, 5.197, 6.433], [-1.603, 3.242, 6.434], [-11.148, 3.242, 6.434], [-7.967, 3.238, 6.456], [-4.785, 3.237, 6.458], [-6.379, 0.64, 7.333], [0.002, 2.599, 7.313], [0.001, 0.648, 7.344], [-9.551, 0.644, 7.346], [-3.201, 0.643, 7.35], [-9.566, 2.6, 7.364], [-3.184, 2.6, 7.364], [-6.376, 2.596, 7.377], [-6.385, 5.175, 9.12], [-9.513, 5.201, 9.162], [-12.751, 3.266, 9.142], [-3.235, 5.203, 9.172], [-12.748, 5.215, 9.184], [-3.174, 3.247, 9.236], [-9.574, 3.245, 9.237], [-6.377, 3.223, 9.26], [-11.133, 0.66, 10.059], [-1.611, 0.663, 10.062], [-1.538, 2.615, 10.122], [-11.213, 2.615, 10.128], [-4.814, 0.602, 10.165], [-7.947, 0.598, 10.186], [-4.751, 2.591, 10.204], [-7.997, 2.588, 10.209], [-6.324, 0.264, 12.082], [-10.431, 0.245, 12.228], [-2.174, 0.246, 12.268], [-12.686, 2.938, 12.469], [-4.3, 2.927, 12.673], [-8.347, 2.929, 12.688], [-10.558, 2.823, 14.066], [-2.074, 2.826, 14.062], [-6.321, 2.819, 14.175], [-12.694, 1.522, 14.718], [-12.694, 4.147, 14.765], [-4.192, 1.53, 14.858], [-8.444, 1.529, 14.869], [-4.189, 4.139, 14.899], [-8.446, 4.137, 14.913], [-6.316, 0.238, 15.505], [-10.587, 0.243, 15.514], [-2.047, 0.243, 15.528], [-2.044, 2.842, 17.192], [-6.311, 2.838, 17.256], [-10.584, 2.842, 17.196], [-12.69, 0.245, 17.148], [-4.197, 0.245, 17.198], [-8.438, 0.246, 17.201], [-2.059, 0.244, 18.804], [-6.313, 0.241, 18.861], [-10.568, 0.243, 18.808], [-12.691, 1.544, 19.542], [-4.184, 1.546, 19.573], [-8.442, 1.546, 19.572], [-12.691, 4.14, 19.552], [-4.183, 4.139, 19.582], [-8.443, 4.139, 19.583], [-2.054, 2.839, 20.294], [-6.312, 2.844, 20.36], [-10.572, 2.839, 20.298], [-2.064, 0.244, 21.909], [-6.313, 0.251, 21.96], [-10.556, 0.244, 21.907], [-12.695, 2.843, 21.938], [-4.149, 2.842, 21.966], [-8.477, 2.842, 21.966]]}, "structure_relaxed_in_r2scan": {"lattice_angstrom": [[0.0, 5.194, 0.0], [-12.754, 0.0, 0.0], [-1.564, -0.013, 39.441]], "species": ["Zn", "Zn", "Zn", "Zn", "Zn", "Zn", "Zn", "Zn", "Zn", "Zn", "Zn", "Zn", "Zn", "Zn", "Zn", "La", "La", "La", "La", "Ga", "N", "N", "Ga", "Ga", "N", "N", "N", "N", "Ga", "Ga", "Ga", "Ga", "N", "N", "Ga", "Ga", "N", "N", "N", "N", "Ga", "Ga", "N", "N", "Ga", "N", "N", "Ga", "Ga", "Ga", "Ga", "N", "Ga", "N", "Ga", "N", "Ga", "N", "Ga", "N", "Ga", "N", "Ga", "N", "Ga", "N", "Ga", "N", "Ga", "N", "Ga", "N", "Ga", "N", "Ga", "N", "Ga", "N", "Ga", "N", "Ga", "N", "Ga", "N", "Ga", "N", "Ga", "N", "Ga", "N", "Ga", "N", "Ga", "N", "Ga", "N", "Ga", "N", "Ga", "N", "Ga", "N", "Ga", "N", "Ga", "N", "Ga", "N", "Ga", "N", "Ga", "N", "Ga", "N", "Ga", "Ga", "Ga", "Ga", "N", "N", "N", "N", "N", "Ga", "N", "N", "N", "Ga", "Ga", "Ga", "Ga", "Ga", "N", "Ga", "Ga", "N", "N", "N", "N", "N", "Ga", "Ga", "N", "N", "Ga", "Ga", "La", "La", "La", "Zn", "Zn", "Zn", "Zn", "Zn", "Zn", "Zn", "Zn", "Zn", "Zn", "Zn", "Zn", "Zn", "Zn", "Zn", "La", "La", "La", "Zn", "Zn", "Zn", "Zn", "Zn", "Zn", "Zn", "Zn", "Zn", "Zn", "Zn", "Zn", "Zn", "Zn", "Zn", "La", "La", "La", "Zn", "Zn", "Zn"], "cartesian_positions_angstrom": [[-4.747, 2.86, -15.747], [-9.022, 2.858, -15.66], [-0.477, 2.858, -15.646], [-11.127, 1.539, -15.09], [-11.127, 4.145, -15.046], [-2.595, 1.55, -15.016], [-6.901, 1.552, -15.011], [-2.596, 4.152, -14.988], [-6.901, 4.151, -14.985], [-9.05, 0.244, -14.315], [-0.452, 0.242, -14.302], [-4.748, 0.238, -14.215], [-11.12, 0.305, -12.797], [-2.432, 0.319, -12.712], [-7.076, 0.315, -12.717], [-4.744, 2.823, -12.644], [-9.078, 2.842, -12.202], [-0.374, 2.839, -12.161], [-4.783, 0.149, -10.421], [-11.156, 5.19, -10.285], [-4.779, 2.877, -10.261], [-11.165, 3.206, -10.252], [-7.994, 5.217, -10.192], [-1.566, 5.214, -10.192], [-1.518, 3.244, -10.126], [-8.044, 3.246, -10.124], [-9.605, 0.647, -9.266], [-12.709, 0.648, -9.266], [-3.103, 2.598, -9.207], [-6.457, 2.599, -9.207], [-9.634, 2.6, -9.17], [-12.69, 2.6, -9.154], [-2.998, 0.672, -9.081], [-6.563, 0.674, -9.08], [-9.57, 5.202, -7.395], [-12.748, 5.203, -7.393], [-3.186, 3.244, -7.363], [-6.378, 3.244, -7.363], [-9.579, 3.245, -7.354], [-12.74, 3.247, -7.346], [-3.154, 5.192, -7.306], [-6.41, 5.193, -7.305], [-11.158, 0.646, -6.461], [-4.782, 0.641, -6.438], [-4.782, 2.597, -6.449], [-1.557, 0.643, -6.415], [-8.007, 0.643, -6.416], [-7.975, 2.595, -6.44], [-1.592, 2.595, -6.436], [-11.157, 2.6, -6.418], [-4.783, 0.0, -4.594], [-4.782, 3.238, -4.606], [-1.586, -0.0, -4.586], [-1.594, 3.239, -4.601], [-11.159, 0.006, -4.608], [-11.159, 3.243, -4.594], [-7.979, -0.001, -4.587], [-7.972, 3.239, -4.603], [-6.377, 2.599, -3.682], [-6.377, 0.642, -3.682], [-3.188, 2.599, -3.682], [-3.188, 0.642, -3.682], [0.0, 2.599, -3.682], [0.0, 0.642, -3.682], [-9.565, 2.599, -3.682], [-9.565, 0.642, -3.682], [-3.188, 0.002, -1.841], [-3.188, 3.239, -1.841], [0.0, 0.002, -1.841], [0.0, 3.239, -1.841], [-9.565, 0.002, -1.841], [-9.565, 3.239, -1.841], [-6.377, 0.002, -1.841], [-6.377, 3.239, -1.841], [-4.783, 2.599, -0.92], [-4.783, 0.642, -0.92], [-1.594, 2.599, -0.92], [-1.594, 0.642, -0.92], [-11.16, 2.599, -0.92], [-11.16, 0.642, -0.92], [-7.971, 2.599, -0.92], [-7.971, 0.642, -0.92], [-1.594, 0.002, 0.92], [-1.594, 3.239, 0.92], [-11.16, 0.002, 0.92], [-11.16, 3.239, 0.92], [-7.971, 0.002, 0.92], [-7.971, 3.239, 0.92], [-4.783, 0.002, 0.92], [-4.783, 3.239, 0.92], [-3.188, 2.599, 1.841], [-3.188, 0.642, 1.841], [0.0, 2.599, 1.841], [0.0, 0.642, 1.841], [-9.565, 2.599, 1.841], [-9.565, 0.642, 1.841], [-6.377, 2.599, 1.841], [-6.377, 0.642, 1.841], [0.0, 0.002, 3.682], [0.0, 3.239, 3.682], [-9.565, 0.002, 3.682], [-9.565, 3.239, 3.682], [-6.377, 0.002, 3.682], [-6.377, 3.239, 3.682], [-3.188, 0.002, 3.682], [-3.188, 3.239, 3.682], [-1.597, 2.597, 4.59], [-1.596, 0.643, 4.596], [-11.157, 2.598, 4.591], [-11.158, 0.644, 4.596], [-7.972, 2.602, 4.603], [-7.972, 0.647, 4.588], [-4.782, 2.601, 4.602], [-4.782, 0.646, 4.59], [-7.979, 5.197, 6.411], [-4.774, 5.197, 6.414], [-11.157, 5.197, 6.432], [-1.595, 5.197, 6.432], [-1.604, 3.243, 6.425], [-11.148, 3.243, 6.427], [-7.971, 3.244, 6.455], [-4.783, 3.243, 6.454], [-6.378, 0.655, 7.304], [0.0, 2.599, 7.31], [0.001, 0.648, 7.334], [-9.555, 0.647, 7.34], [-3.196, 0.647, 7.341], [-9.572, 2.601, 7.371], [-3.181, 2.6, 7.365], [-6.376, 2.606, 7.379], [-6.382, 5.192, 9.091], [-9.51, 5.205, 9.17], [-12.754, 3.265, 9.122], [-3.239, 5.206, 9.175], [-12.748, 5.214, 9.181], [-3.164, 3.25, 9.218], [-9.587, 3.249, 9.228], [-6.375, 3.241, 9.246], [-11.132, 0.658, 10.062], [-1.614, 0.661, 10.059], [-1.534, 2.616, 10.125], [-11.223, 2.617, 10.137], [-4.823, 0.622, 10.127], [-7.933, 0.62, 10.143], [-4.745, 2.601, 10.201], [-8.001, 2.6, 10.209], [-6.335, 0.218, 12.04], [-10.531, 0.227, 12.262], [-2.094, 0.232, 12.287], [-12.692, 2.893, 12.437], [-4.259, 2.898, 12.639], [-8.385, 2.896, 12.658], [-10.555, 2.818, 14.112], [-2.074, 2.822, 14.109], [-6.32, 2.806, 14.148], [-12.691, 1.54, 14.771], [-12.691, 4.133, 14.769], [-4.19, 1.527, 14.857], [-8.442, 1.524, 14.865], [-4.19, 4.125, 14.898], [-8.442, 4.122, 14.912], [-6.315, 0.241, 15.476], [-10.576, 0.245, 15.537], [-2.055, 0.246, 15.542], [-2.054, 2.843, 17.254], [-6.312, 2.838, 17.282], [-10.576, 2.843, 17.258], [-12.69, 0.242, 17.176], [-4.199, 0.24, 17.215], [-8.43, 0.239, 17.22], [-2.066, 0.244, 18.868], [-6.313, 0.243, 18.921], [-10.562, 0.244, 18.87], [-12.692, 1.539, 19.62], [-4.188, 1.543, 19.637], [-8.438, 1.543, 19.637], [-12.692, 4.14, 19.608], [-4.188, 4.138, 19.636], [-8.439, 4.138, 19.638], [-2.057, 2.842, 20.352], [-6.312, 2.843, 20.395], [-10.572, 2.842, 20.354], [-2.059, 0.246, 21.974], [-6.314, 0.248, 22.041], [-10.568, 0.246, 21.971], [-12.692, 2.835, 22.027], [-4.153, 2.84, 22.067], [-8.471, 2.84, 22.066]]}}, {"contact_face": "(0001)", "contact_strains_percent": [1.8, -4.2], "area_angstrom2": 49.7, "formula": "Ga48La10N49Zn32", "electron_barrier_eV": 0.68, "hole_barrier_eV": 2.47, "interface_energy_J_per_m2": 0.84, "k_mesh": [6, 4, 1], "largest_force_eV_per_angstrom": 0.102, "relaxation_settled": true, "thickest_mixed_layer_angstrom": 0.0, "contact_atoms": 42, "contact_atoms_over_3.6_angstrom_from_the_semiconductors": 30, "structure_from_the_learned_potential": {"lattice_angstrom": [[0.0, 5.194, 0.0], [-9.565, 0.0, 0.0], [3.181, -2.55, 38.136]], "species": ["Zn", "Zn", "Zn", "Zn", "Zn", "Zn", "Zn", "Zn", "Zn", "La", "La", "La", "N", "Ga", "Ga", "N", "N", "Ga", "N", "N", "N", "N", "Ga", "Ga", "Ga", "Ga", "Ga", "Ga", "N", "N", "N", "N", "N", "N", "Ga", "Ga", "Ga", "Ga", "N", "Ga", "N", "Ga", "N", "Ga", "N", "Ga", "N", "Ga", "N", "Ga", "N", "Ga", "N", "Ga", "N", "Ga", "N", "Ga", "N", "Ga", "N", "Ga", "N", "Ga", "N", "Ga", "N", "Ga", "N", "Ga", "N", "Ga", "N", "Ga", "N", "Ga", "N", "Ga", "N", "Ga", "N", "Ga", "N", "Ga", "N", "Ga", "Ga", "Ga", "N", "N", "N", "N", "N", "N", "Ga", "Ga", "Ga", "Ga", "Ga", "Ga", "N", "N", "N", "N", "N", "N", "Ga", "Ga", "Ga", "La", "La", "La", "Zn", "Zn", "Zn", "Zn", "Zn", "Zn", "Zn", "Zn", "Zn", "La", "La", "Zn", "Zn", "Zn", "Zn", "Zn", "Zn", "Zn", "Zn", "Zn", "Zn", "La", "La", "Zn", "Zn", "Zn", "Zn"], "cartesian_positions_angstrom": [[-7.974, 2.782, -14.921], [-3.192, 0.178, -14.909], [-5.577, 1.495, -14.871], [-0.808, 1.497, -14.872], [-5.597, 4.034, -14.798], [-0.786, 4.037, -14.799], [-7.969, 0.138, -13.81], [-4.697, 0.188, -12.879], [-1.681, 0.19, -12.877], [-3.191, 2.82, -12.556], [-9.542, 2.541, -11.97], [-6.407, 2.53, -11.968], [-7.979, 0.704, -11.929], [-4.763, 5.147, -10.248], [-1.612, 5.148, -10.245], [-1.588, 3.165, -10.171], [-4.789, 3.165, -10.171], [-7.973, 5.189, -10.145], [-7.971, 3.218, -10.07], [-3.189, 0.589, -9.276], [-6.35, 0.626, -9.247], [-0.028, 0.626, -9.244], [-3.189, 2.549, -9.215], [-0.022, 2.584, -9.069], [-6.356, 2.585, -9.068], [-3.189, 5.172, -7.398], [-6.365, 5.196, -7.362], [-0.012, 5.196, -7.36], [-3.189, 3.214, -7.384], [-0.008, 3.242, -7.3], [-6.369, 3.243, -7.3], [-7.972, 0.64, -6.46], [-4.77, 0.632, -6.458], [-1.608, 0.632, -6.457], [-1.618, 2.586, -6.417], [-4.759, 2.586, -6.417], [-7.971, 2.593, -6.398], [-4.779, 0.001, -4.596], [-4.779, 3.239, -4.6], [-1.597, 0.0, -4.596], [-1.598, 3.239, -4.599], [-7.971, 0.004, -4.593], [-7.971, 3.244, -4.589], [-6.377, 2.599, -3.682], [-6.377, 0.642, -3.682], [-3.188, 2.599, -3.682], [-3.188, 0.642, -3.682], [0.0, 2.599, -3.682], [0.0, 0.642, -3.682], [-3.188, 0.002, -1.841], [-3.188, 3.239, -1.841], [0.0, 0.002, -1.841], [0.0, 3.239, -1.841], [-6.377, 0.002, -1.841], [-6.377, 3.239, -1.841], [-4.783, 2.599, -0.92], [-4.783, 0.642, -0.92], [-1.594, 2.599, -0.92], [-1.594, 0.642, -0.92], [-7.971, 2.599, -0.92], [-7.971, 0.642, -0.92], [-1.594, 0.002, 0.92], [-1.594, 3.239, 0.92], [-7.971, 0.002, 0.92], [-7.971, 3.239, 0.92], [-4.783, 0.002, 0.92], [-4.783, 3.239, 0.92], [-3.188, 2.599, 1.841], [-3.188, 0.642, 1.841], [0.0, 2.599, 1.841], [0.0, 0.642, 1.841], [-6.377, 2.599, 1.841], [-6.377, 0.642, 1.841], [0.0, 0.002, 3.682], [0.0, 3.239, 3.682], [-6.377, 0.002, 3.682], [-6.377, 3.239, 3.682], [-3.188, 0.002, 3.682], [-3.188, 3.239, 3.682], [-1.592, 2.6, 4.597], [-1.591, 0.644, 4.6], [-7.972, 2.6, 4.597], [-7.975, 0.644, 4.6], [-4.782, 2.602, 4.59], [-4.783, 0.649, 4.588], [-4.782, 5.194, 6.394], [-1.571, 5.191, 6.415], [-7.993, 5.191, 6.415], [-4.782, 3.242, 6.459], [-1.587, 3.236, 6.464], [-7.977, 3.236, 6.465], [-3.183, 0.652, 7.3], [-6.382, 0.652, 7.3], [0.0, 0.631, 7.377], [-3.185, 2.602, 7.365], [-6.378, 2.602, 7.366], [0.001, 2.588, 7.395], [-3.172, 5.183, 9.064], [-6.392, 5.184, 9.064], [0.001, 5.175, 9.206], [-3.183, 3.234, 9.261], [-6.38, 3.234, 9.261], [0.001, 3.214, 9.271], [-4.782, 0.622, 10.062], [-1.605, 0.595, 10.153], [-7.959, 0.595, 10.153], [-4.781, 2.621, 10.238], [-1.577, 2.598, 10.243], [-7.984, 2.598, 10.243], [-3.192, 0.204, 11.965], [-6.376, 0.2, 11.966], [-0.01, 0.274, 12.543], [-7.965, 2.866, 12.805], [-1.605, 2.868, 12.809], [-4.781, 2.813, 13.578], [-7.185, 1.502, 14.756], [-2.394, 1.503, 14.757], [-2.397, 4.159, 14.784], [-7.181, 4.158, 14.784], [-0.005, 2.836, 14.792], [-4.788, 0.233, 14.81], [-0.008, 0.233, 16.912], [-4.791, 2.841, 16.91], [-7.913, 2.825, 16.887], [-3.141, 0.242, 16.914], [-1.668, 2.828, 16.889], [-6.44, 0.245, 16.914], [-2.386, 1.538, 19.021], [-7.197, 4.132, 19.025], [-7.194, 1.538, 19.021], [-2.384, 4.133, 19.025], [-0.008, 2.831, 19.026], [-4.791, 0.239, 19.027], [-0.007, 0.222, 21.144], [-4.792, 2.854, 21.132], [-7.913, 2.81, 21.161], [-3.128, 0.254, 21.137], [-1.672, 2.813, 21.162], [-6.454, 0.257, 21.137]]}, "structure_relaxed_in_r2scan": {"lattice_angstrom": [[0.0, 5.194, 0.0], [-9.565, 0.0, 0.0], [3.183, -2.549, 38.183]], "species": ["Zn", "Zn", "Zn", "Zn", "Zn", "Zn", "Zn", "Zn", "Zn", "La", "La", "La", "N", "Ga", "Ga", "N", "N", "Ga", "N", "N", "N", "N", "Ga", "Ga", "Ga", "Ga", "Ga", "Ga", "N", "N", "N", "N", "N", "N", "Ga", "Ga", "Ga", "Ga", "N", "Ga", "N", "Ga", "N", "Ga", "N", "Ga", "N", "Ga", "N", "Ga", "N", "Ga", "N", "Ga", "N", "Ga", "N", "Ga", "N", "Ga", "N", "Ga", "N", "Ga", "N", "Ga", "N", "Ga", "N", "Ga", "N", "Ga", "N", "Ga", "N", "Ga", "N", "Ga", "N", "Ga", "N", "Ga", "N", "Ga", "N", "Ga", "Ga", "Ga", "N", "N", "N", "N", "N", "N", "Ga", "Ga", "Ga", "Ga", "Ga", "Ga", "N", "N", "N", "N", "N", "N", "Ga", "Ga", "Ga", "La", "La", "La", "Zn", "Zn", "Zn", "Zn", "Zn", "Zn", "Zn", "Zn", "Zn", "La", "La", "Zn", "Zn", "Zn", "Zn", "Zn", "Zn", "Zn", "Zn", "Zn", "Zn", "La", "La", "Zn", "Zn", "Zn", "Zn"], "cartesian_positions_angstrom": [[-7.971, 2.766, -14.935], [-3.188, 0.197, -14.938], [-5.578, 1.48, -14.881], [-0.799, 1.48, -14.881], [-5.621, 4.025, -14.805], [-0.757, 4.025, -14.805], [-7.972, 0.095, -13.813], [-4.632, 0.146, -12.893], [-1.744, 0.146, -12.893], [-3.188, 2.756, -12.448], [-9.549, 2.493, -12.01], [-6.393, 2.491, -12.01], [-7.972, 0.734, -11.931], [-4.772, 5.171, -10.281], [-1.605, 5.171, -10.281], [-1.589, 3.181, -10.142], [-4.788, 3.18, -10.142], [-7.971, 5.198, -10.16], [-7.971, 3.234, -10.072], [-3.188, 0.607, -9.264], [-6.355, 0.647, -9.229], [-0.021, 0.647, -9.229], [-3.188, 2.566, -9.194], [-0.014, 2.606, -9.086], [-6.362, 2.606, -9.086], [-3.188, 5.186, -7.413], [-6.365, 5.209, -7.38], [-0.012, 5.209, -7.38], [-3.188, 3.23, -7.358], [-0.007, 3.255, -7.294], [-6.37, 3.255, -7.295], [-7.971, 0.65, -6.454], [-4.771, 0.642, -6.452], [-1.606, 0.641, -6.452], [-1.612, 2.595, -6.42], [-4.765, 2.595, -6.42], [-7.971, 2.603, -6.408], [-4.78, 0.003, -4.608], [-4.78, 3.241, -4.59], [-1.597, 0.003, -4.608], [-1.597, 3.241, -4.59], [-7.971, 0.006, -4.607], [-7.971, 3.245, -4.583], [-6.377, 2.599, -3.682], [-6.377, 0.642, -3.682], [-3.188, 2.599, -3.682], [-3.188, 0.642, -3.682], [0.0, 2.599, -3.682], [0.0, 0.642, -3.682], [-3.188, 0.002, -1.841], [-3.188, 3.239, -1.841], [0.0, 0.002, -1.841], [0.0, 3.239, -1.841], [-6.377, 0.002, -1.841], [-6.377, 3.239, -1.841], [-4.783, 2.599, -0.92], [-4.783, 0.642, -0.92], [-1.594, 2.599, -0.92], [-1.594, 0.642, -0.92], [-7.971, 2.599, -0.92], [-7.971, 0.642, -0.92], [-1.594, 0.002, 0.92], [-1.594, 3.239, 0.92], [-7.971, 0.002, 0.92], [-7.971, 3.239, 0.92], [-4.783, 0.002, 0.92], [-4.783, 3.239, 0.92], [-3.188, 2.599, 1.841], [-3.188, 0.642, 1.841], [0.0, 2.599, 1.841], [0.0, 0.642, 1.841], [-6.377, 2.599, 1.841], [-6.377, 0.642, 1.841], [0.0, 0.002, 3.682], [0.0, 3.239, 3.682], [-6.377, 0.002, 3.682], [-6.377, 3.239, 3.682], [-3.188, 0.002, 3.682], [-3.188, 3.239, 3.682], [-1.592, 2.601, 4.61], [-1.591, 0.645, 4.59], [-7.973, 2.601, 4.61], [-7.975, 0.645, 4.59], [-4.783, 2.602, 4.603], [-4.783, 0.648, 4.58], [-4.783, 5.198, 6.402], [-1.574, 5.194, 6.42], [-7.992, 5.194, 6.42], [-4.783, 3.246, 6.45], [-1.587, 3.24, 6.458], [-7.979, 3.24, 6.458], [-3.183, 0.658, 7.288], [-6.383, 0.658, 7.288], [-0.0, 0.639, 7.362], [-3.186, 2.609, 7.382], [-6.38, 2.609, 7.382], [-0.0, 2.595, 7.413], [-3.168, 5.198, 9.073], [-6.397, 5.198, 9.073], [-0.0, 5.185, 9.207], [-3.182, 3.249, 9.236], [-6.384, 3.249, 9.236], [-0.0, 3.225, 9.26], [-4.783, 0.641, 10.03], [-1.61, 0.609, 10.133], [-7.956, 0.609, 10.133], [-4.783, 2.635, 10.243], [-1.59, 2.609, 10.274], [-7.977, 2.609, 10.274], [-3.229, 0.157, 11.994], [-6.34, 0.156, 11.994], [-0.002, 0.239, 12.492], [-8.004, 2.828, 12.817], [-1.566, 2.828, 12.817], [-4.783, 2.777, 13.627], [-7.182, 1.471, 14.776], [-2.393, 1.472, 14.776], [-2.396, 4.135, 14.807], [-7.178, 4.135, 14.808], [-0.004, 2.817, 14.832], [-4.787, 0.212, 14.855], [-0.005, 0.21, 17.027], [-4.788, 2.82, 16.991], [-7.884, 2.804, 16.906], [-3.128, 0.222, 16.931], [-1.692, 2.804, 16.907], [-6.447, 0.222, 16.931], [-2.378, 1.519, 19.055], [-7.193, 4.113, 19.058], [-7.198, 1.519, 19.055], [-2.383, 4.113, 19.058], [-0.005, 2.812, 19.054], [-4.788, 0.212, 19.064], [-0.006, 0.21, 21.112], [-4.788, 2.838, 21.113], [-7.882, 2.802, 21.207], [-3.118, 0.241, 21.186], [-1.695, 2.802, 21.207], [-6.458, 0.241, 21.186]]}}], "notes_on_the_results": {"notes": ["the search could add or remove atoms at the chemical potentials given, as if from a reservoir, and the interface energy includes what that gained; had the two crystals been their only source, with pure elements left over, the same cells would give 1.32 J/m², or less if those elements reacted in turn"]}, "run_times": ["structure search with the learned potential PET-MAD, 3 runs (139 to 188 atoms): 679 to 799 s each on 16 vCPUs (AMD EPYC).", "r²SCAN relaxation in our DFT code, 2 runs (139 to 188 atoms): 279 to 465 s each on 16 vCPUs (AMD EPYC).", "r²SCAN single point in our DFT code (188 atoms): 1,247 s on 16 vCPUs (AMD EPYC).", "r²SCAN single point in our DFT code (139 atoms): 200 s on 16 vCPUs (AMD EPYC)."]}